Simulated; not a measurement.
{"formula": "Mg3Hf2", "space_group": "R-3m", "property": "electric field gradients and quadrupole couplings", "method": {"name": "r²SCAN", "program": "dft", "known_error": "In our tests on 74 crystals, 83 quadrupole couplings of various elements lay typically 10% from the measured ones, and within 25% four times in five, though small ones can be far off."}, "notes": ["The gradients are for atoms at rest. Vzz is the tensor's principal value of largest size. A coupling is the size of eQVzz/h, for the isotope's tabulated quadrupole moment Q (Stone, IAEA, INDC(NDS)-0833, 2021). A site's number counts its element's sites in the structure's order.", "Spin–orbit coupling is left out, which can move the gradients at and beside Hf. In our tests it moved some heavy elements' by next to nothing, and Bi's in Bi₂Se₃ by over half."], "caution": "Some of these results are doubtful; see the notes after them.", "values": {"sites": {"Mg1": {"Vzz_1e21_V_per_m2": -0.32, "asymmetry": 0.0, "Vzz_axis": "along c", "isotope": "25Mg", "quadrupole_coupling_size_MHz": 1.56, "highest_NQR_line_MHz": 0.468}, "Mg2": {"Vzz_1e21_V_per_m2": -1.08, "asymmetry": 0.0, "Vzz_axis": "along c", "isotope": "25Mg", "quadrupole_coupling_size_MHz": 5.18, "highest_NQR_line_MHz": 1.55}, "Hf": {"Vzz_1e21_V_per_m2": 18.1, "asymmetry": 0.0, "isotope": "177Hf", "quadrupole_coupling_size_MHz": 1474, "highest_NQR_line_MHz": 316}}}, "structure": {"cell": {"a": 3.194, "c": 38.498}, "sites": [["Mg", "3a", 0, 0, 0], ["Mg", "6c", 0, 0, 0.4007], ["Hf", "6c", 0, 0, 0.1976]], "relaxed_in": "r²SCAN", "starting_structure": "a calculated one from the Alexandria database"}, "ground_state": {"method": "r²SCAN", "program": "dft", "energy_above_hull_meV_per_atom": 39, "magnetic_order": "none"}, "notes_on_the_results": {"notes": ["At Hf, a coarser mesh of k-points may change the gradient by up to a quarter, or by 0.04 × 10²¹ V/m² where it is small."]}, "run_times": {"this_property": ["r²SCAN single point with electric field gradients (5 atoms, 4,563 k-points): 16 s on 16 vCPUs (AMD EPYC).", "r²SCAN single point with electric field gradients (5 atoms, 1,600 k-points): 13 s on 4 vCPUs (AMD EPYC).", "Together these used 5.1 vCPU-minutes."]}}